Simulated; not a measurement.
{"formula": "C7H9FN2O2", "space_group": "P-1", "property": "band gap", "method": {"name": "HSE06, without phonons or spin–orbit coupling, but for the values that name the coupling", "program": "dft", "known_error": "In our tests on crystals of molecules or rare-gas atoms, HSE06's gap was 2 to 4.6 eV narrower than our G₀W₀'s and 3.8 narrower than one measured band gap, though 0.3 above one edge of absorption."}, "notes": ["Coordinates of k are in the reciprocal axes of the conventional cell."], "values": {"band_gap_eV": 4.28, "gap_type": "indirect", "valence_top_at": "zone-boundary point k = (0.5, 0, 0.5)", "conduction_bottom_at": "zone-boundary point k = (0, 0, 0.5)", "least_direct_gap_eV": 4.42, "least_direct_gap_at": "zone-boundary point k = (0, 0, 0.5)", "band_gap_with_spin_orbit_eV": 4.28}, "structure": {"cell": {"a": 4.343, "b": 8.171, "c": 10.638, "alpha": 91.07, "beta": 78.63, "gamma": 83.94}, "sites": [["C", "2i", 0.0455, 0.2245, 0.1893], ["C", "2i", 0.0738, 0.0751, 0.2441], ["C", "2i", 0.1074, 0.2748, 0.955], ["C", "2i", 0.1504, 0.9674, 0.6479], ["C", "2i", 0.268, 0.2647, 0.0708], ["C", "2i", 0.3298, 0.5738, 0.3499], ["C", "2i", 0.3952, 0.6933, 0.6598], ["H", "2i", 0.0403, 0.1549, 0.9309], ["H", "2i", 0.1048, 0.6372, 0.0246], ["H", "2i", 0.1323, 0.6404, 0.4158], ["H", "2i", 0.2658, 0.3148, 0.8715], ["H", "2i", 0.3505, 0.3831, 0.0888], ["H", "2i", 0.2762, 0.5676, 0.2542], ["H", "2i", 0.4745, 0.1729, 0.0514], ["H", "2i", 0.4395, 0.1395, 0.4752], ["H", "2i", 0.4542, 0.3685, 0.6522], ["O", "2i", 0.147, 0.1028, 0.5969], ["O", "2i", 0.3621, 0.4108, 0.3989], ["N", "2i", 0.1952, 0.6565, 0.7605], ["N", "2i", 0.3834, 0.8403, 0.6034], ["F", "2i", 0.3154, 0.9587, 0.1975]], "relaxed_in": "r²SCAN+rVV10", "starting_structure": "a measured one from the Crystallography Open Database"}, "ground_state": {"method": "r²SCAN+rVV10", "program": "dft", "energy_above_hull_meV_per_atom": 249, "band_gap_eV": 3.41, "magnetic_order": "none"}, "notes_on_the_results": {"notes": ["Spin–orbit coupling doesn't change the gap in r²SCAN on this structure, and so is taken not to change HSE06's.", "The remaining notes are on the crystal's structure and ground state.", "Its volume ends 10% smaller than in the measured structure from which it began. The calculation leaves out thermal and zero-point expansion."]}, "run_times": {"this_property": ["HSE06 single point with band energies (42 atoms, 20 k-points, bands at 6 k-points): 34 s on 16 vCPUs (Intel Xeon).", "r²SCAN single point, 2 runs (42 atoms): 4 s (30 k-points) and 17 s (108 k-points) on 16 vCPUs.", "r²SCAN single point with band energies, 2 runs (42 atoms, 30 k-points): 12 s (bands at 38 k-points) and 23 s (bands at 106 k-points) on 16 vCPUs (Intel Xeon).", "r²SCAN+SOC single point with band energies (42 atoms, 30 k-points, with a search for the band edges over many further k-points): 45 s on 16 vCPUs (Intel Xeon).", "Together these used 36 vCPU-minutes.", "Of these, the runs added for a study of the band edges with spin–orbit coupling (methods run: r²SCAN, r²SCAN+SOC) used 27 vCPU-minutes.", "A calculation may also rest on runs that weren't added for it."]}}